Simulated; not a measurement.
{"material": "AgSbO₃/SrZr₀.₅Ti₀.₅O₃ on KTaO₃(001)", "family": "junctions of perovskite oxides", "design": {"substrate": "KTaO3", "face": "001", "first": "AgSbO3", "second": "SrZr0.5Ti0.5O3"}, "method": "PAW at 520 eV. Each layer is relaxed in r²SCAN as a strained bulk crystal. Its band edges are those of a dielectric-dependent hybrid, which is PBE0 with its share of exact exchange set once to the inverse of the layer's electronic permittivity in r²SCAN. r²SCAN adds the shifts from a finer k-mesh and from spin–orbit coupling. The potentials at the atoms of an r²SCAN superlattice line up the two layers, whose middles are held while the interfaces relax, and the barriers are the mean of its two interfaces'.", "check_against_measurements": {"summary": "The barrier for holes was compared with five measured junctions (Schafranek et al., 2011; Treske et al., 2015; Baniecki et al., 2017; Kim et al., 2019; Hoffmann et al., 2026), which are too few for a verdict. Two of the five are photoemission values that their authors think 0.3 and 0.4 eV too small, and two more junctions were left out since laboratories disagree. Its mean error was 0.58 eV in a value, more than the measured values' mean size of 0.34 eV, and 0.43 eV in a change between two junctions, which beats predicting no change (0.73 eV) only through one of the five. Two barriers calculated as 1.1 eV were measured as 0.16 and 0.30 eV, and one calculated as −0.54 eV as 0.15 eV. HSE06, which hadn't been chosen beforehand, did better on the same five, with 0.37 eV in a value and 0.16 eV in a change. The barrier for electrons did worse than predicting no change, with a mean error of 1.2 eV on six junctions, whose values were derived from valence offsets and gaps, or from tunnelling fits that their authors call underestimates (Kim et al., 2017 and 2019; Cho et al., 2021). Alloys and the gaps are unchecked.", "properties": {"barrier for holes": {"bar": "missed, with too few cases, an error in a change of 0.43 eV, against a bar of 0.35 and 0.73 for predicting no change, and an error in a value of 0.58 eV, against a bar of 0.17", "least_change_taken_as_resolved": "0.75 eV"}}, "failed": {"barrier for electrons": "an error in a change of 0.83 eV, against a bar of 0.13 and 0.27 for predicting no change"}}, "no_result": "A layer has next to no gap in r²SCAN, so it has no permittivity to set the hybrid by.", "run_times": ["r²SCAN relaxation of a strained layer in the DFT code, 4 runs (20 atoms): 55 to 86 s each on 16 vCPUs (AMD EPYC, Intel Xeon).", "r²SCAN bands and permittivity of a strained layer in the DFT code, with no result: 17 s on 16 vCPUs (Intel Xeon).", "r²SCAN bands and permittivity of a strained layer in the DFT code (20 atoms): 124 s on 16 vCPUs (Intel Xeon).", "r²SCAN relaxation of the superlattice (120 atoms): 480 s on 16 vCPUs (AMD EPYC)."]}